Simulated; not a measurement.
{"formula": "ZrCuAl2", "space_group": "P4/mmm", "property": "optical response and colour of a metal", "method": {"name": "r²SCAN", "program": "dft", "known_error": "In our tests on 21 metals, its reflectance near 633 nm missed the measured one by 4 percentage points in the median, but by 19 to 28 in copper, TiN and AuAl₂, and in an earlier test by 38 in VN."}, "notes": ["The spectrum is that of independent particles, without local fields or spin–orbit coupling. The free electrons' damping isn't calculated, but taken as 0.1 eV. The transitions between bands are smeared by 0.1 eV, and their lifetimes, which would smooth peaks and dips, are left out.", "A reflectance is a flat surface's at normal incidence, and the colour is that of its mirror reflection in daylight. They and ε are means over polarisations. The film is free-standing and has that mean ε, and the sunlight is AM1.5G. The sphere is far smaller than the wavelength, and a value for a range is a mean over photon energy. The dip is the lowest clear local minimum from 390 to 750 nm, and its place is only rough.", "r²SCAN puts the filled d bands of Cu too high, so any transitions from them begin too low, in a true metal by some tenths of an eV.", "The lowest plasmon is taken as the first energy at which ε₁ rises through zero with an ε₂ under 2, or under 5 if that zero is sharp. The strongest peak of energy loss can lie far higher. Over 8 eV ε₁ often grazes zero, so the plasmon can be many eV wide, and another zero could have counted. Its energy hasn't been tested against measurement."], "values": {"unscreened_plasma_energy_of_free_electrons_eV": 4.87, "least_unscreened_plasma_energy_over_polarisations_eV": 4.6, "polarisation_of_plasmon_and_onset": "along c", "lowest_plasmon_eV": 16.25, "interband_onset_eV": null, "reflectance_percent": {"450 nm": 46, "550 nm": 44, "633 nm": 44, "650 nm": 45}, "permittivity_at_633_nm": {"ε1": 3.2, "ε2": 14}, "dip_in_reflectance": {"wavelength_nm": 580, "reflectance_percent": 43}, "interband_ε2": {"0.5 eV": 26, "0.75 eV": 24, "1 eV": 23, "1.25 eV": 19, "1.5 eV": 16, "2 eV": 13, "3 eV": 16, "5 eV": 11}, "colour_CIELAB": {"L*": 72, "a*": 1, "b*": -3, "C*": 3}, "sunlight_absorbed_by_an_opaque_piece_percent": 47, "daylight_through_a_10_nm_film_percent": 31, "width_of_hyperbolic_range_eV": 0.0, "absorption_of_a_small_sphere_in_water_um2_per_um3": {"400 to 700 nm": 14, "700 to 1350 nm": 7.4}, "mean_interband_ε2_from_800_to_2500_nm": 21}, "structure": {"cell": {"a": 4.044, "c": 3.966}, "sites": [["Zr", "1a", 0, 0, 0], ["Cu", "1c", 0.5, 0.5, 0], ["Al", "2e", 0, 0.5, 0.5]], "relaxed_in": "r²SCAN", "starting_structure": "a calculated one from the Alexandria database"}, "ground_state": {"method": "r²SCAN", "program": "dft", "energy_above_hull_meV_per_atom": 77, "magnetic_order": "none"}, "notes_on_the_results": {"notes": ["The free electrons' plasma energy is 4.87 eV (4.6 across c and 5.4 along c). The plasmon is given for light polarised along c, where the crystal conducts best. That polarisation's ε₁ first rises through zero at 1.77 eV, but with an ε₂ of 14 that is too damped to count as a plasmon. The lowest zero that is sharp, or has little loss, is the plasmon at 16.25 eV.", "Up to 8 eV, the mean ε₂ of the transitions between bands has a local peak of 16 at 2.8 eV. For light polarised along c, the ε₂ of the transitions between bands is already over 1 at 0.3 eV, the lowest energy that is looked at, so no onset is given. A clear window, in which it stays under 1 just above the plasmon, is looked for only where the plasmon lies under 5 eV.", "The absorption of a small sphere of it in water has no strong, clear peak between 0.5 and 5 eV, but rises to 40 μm² per μm³ by 5 eV. The sphere's plasmon needs ε₁ near −3.5 and a small ε₂.", "From 4.59 eV to 5.40 eV, ε₁ is negative for one polarisation and positive for another, and that is the widest of several such stretches. But to count as hyperbolic it has to be larger in size than ε₂ in both, and no such range is 0.05 eV wide. Within that stretch it comes nearest at 4.96 eV, where ε is 2.1 + 10i across c and −1.5 + 13i along c.", "The remaining notes are on the crystal's structure and ground state.", "The crystal lies 77 meV per atom above another structure of this formula, one from Alexandria in space group R-3m."]}, "run_times": {"this_property": ["r²SCAN single point with independent-particle optics (4 atoms, 896 k-points, 448-point k-mesh for the optics, 46 bands, k·p interpolation between the k-points): 27 s on 4 vCPUs (Intel Xeon)."]}}